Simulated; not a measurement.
{"formula": "Li2ScPuO6", "space_group": "R3", "property": "refractive index and optical absorption", "method": {"name": "r²SCAN by independent particles, moved to HSE06's gap, without excitons, local fields, phonons or spin–orbit coupling", "program": "dft", "known_error": "We have no test on magnets, and in our tests on 54 other crystals with direct gaps over 1.2 eV, it missed the refractive index measured below the gap by 3% on average."}, "notes": ["In a magnet one shift for all transitions is crude, and those within an ion's own shell, which colour many such crystals, are missing. With Pu, spin–orbit coupling could lower the edge by anything from almost nothing to about 1.2 eV, and no value from this spectrum is corrected for that. If p, d or f levels of Pu form a band edge, spin–orbit coupling mixes them, which can brighten a weak or forbidden transition, though not one that parity forbids. r²SCAN misplaces the f levels of Pu, so the transitions from or to them are unreliable.", "Spin–orbit coupling, which is left out, splits a partly filled f shell, and may change the gap and this spectrum markedly.", "The onsets share the error of HSE06's gap. We have no test on such magnets, and in our tests on four magnetic dioxides of actinides HSE06 missed the measured gap by 0.3 eV on average.", "The remaining notes are on the crystal's structure and ground state.", "A partly filled 5f shell has several states in r²SCAN, and a calculation can end in one that is up to 0.1 eV per atom above the lowest, with another gap and another ranking of the magnetic orders.", "r²SCAN puts the filled 5f levels of plutonium too high and the empty ones too low, so the real gap may be much wider than r²SCAN's, as it was by 1.5 to 2 eV in our tests of three dioxides.", "With spin–orbit coupling a gap in r²SCAN is usually too narrow, so it needn't be nearer the real one than the gap without.", "r²SCAN can choose the wrong magnetic order, or give one to a crystal that really has none."], "caution": "The crystal's structure or ground state is in some doubt; see the notes after the results.", "values": {"refractive_index_at_long_wavelengths": 2.29, "electronic_permittivity": 5.23, "refractive_index_at_589_nm": 2.43, "refractive_index_at_589_nm_by_polarisation": {"across c": 2.42, "along c": 2.45}, "birefringence_at_long_wavelengths": 0.019, "birefringence_at_589_nm": 0.024, "abbe_number": 10, "onset_of_direct_absorption_at_1_per_μm_eV": 3.15, "onset_above_band_gap_eV": 0.08, "onset_of_direct_absorption_at_10_per_μm_eV": 3.33, "direct_absorption_at_589_nm_per_μm": 0, "efficiency_of_an_ideal_solar_cell_0.5_μm_thick_by_direct_absorption_percent": 3.1}, "structure": {"cell": {"a": 5.241, "c": 14.164}, "sites": [["Li", "3a", 0, 0, 0], ["Li", "3a", 0, 0, 0.4875], ["Sc", "3a", 0, 0, 0.2102], ["Pu", "3a", 0, 0, 0.706], ["O", "9b", 0.0334, 0.3359, 0.7824], ["O", "9b", 0.0383, 0.6833, 0.2875]], "relaxed_in": "r²SCAN", "starting_structure": "a calculated one from the Alexandria database"}, "ground_state": {"method": "r²SCAN", "program": "dft", "energy_above_hull_meV_per_atom": 42, "magnetic_order": "antiferromagnetic", "kind_of_order_is_decided_in_this_method": false}, "notes_on_the_results": {"notes": ["Every transition is moved up by 1.14 eV, which makes the least direct gap 3.10 eV, as in HSE06. The band gap in HSE06 is 3.07 eV, and without phonons nothing is absorbed between the two.", "The transition across r²SCAN's least direct gap is forbidden or nearly so: its Kane energy 2|p|²/m is under 0.01 eV. No transition at that point up to 3.0 eV higher has a mean Kane energy of 1 eV.", "The polarisations' onsets lie close together: their spread, from where one reaches 1 per μm to where all do, is 0.01 eV.", "Up to 10 eV, the mean ε₂, smoothed by 0.1 eV, has peaks of 6.0 at 3.9 eV, 5.7 at 6.6 eV, 6.7 at 7.7 eV and 3.3 at 8.8 eV.", "Sunlight (AM1.5G) offers 1.5 mA/cm² above the band gap of 3.07 eV, of which a film 500 nm thick on a mirror, with no reflection at its front, absorbs 1.2. With only the radiative loss of a perfect absorber with that gap, a film's efficiency would be 3.1%.", "The remaining notes are on the crystal's structure and ground state.", "The ground state's moments on plutonium are the spins alone, without the orbital moments that spin–orbit coupling brings. The real moments on plutonium, and their order, may be quite different, or they may vanish.", "The magnetic order is undecided, since the lowest states are too close to rank with confidence.", "The gap depends on the order: in r²SCAN and on the same k-points, another state, with a net moment of 1.0 μB per formula unit, has a gap that is 0.07 eV narrower."]}, "run_times": {"this_property": ["HSE06 single point with band energies, 2 runs (20 atoms, 32 k-points, bands at 2 k-points, spin-polarised): 1.9 to 4.4 min each on 16 vCPUs (Intel Xeon).", "PBEsol+U single point, 2 runs (20 atoms, 16 k-points, spin-polarised): 12 s each on 4 vCPUs (Intel Xeon).", "PBEsol+U search for the lowest filling of the orbitals (20 atoms, 16 k-points, spin-polarised, light settings): 30 s on 4 vCPUs (Intel Xeon).", "r²SCAN single point with independent-particle optics, 2 runs (20 atoms, 196 k-points, spin-polarised): 41 s (1 k-point for the optics, 62 empty bands) and 13 min (87 empty bands, k·p interpolation between the k-points) on 16 vCPUs (Intel Xeon).", "Together these used 5.3 vCPU-hours."]}}